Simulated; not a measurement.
{"formula": "Ba5P2O2", "space_group": "Ima2", "property": "point defect", "of": {"defect": "P vacancy"}, "method": {"name": "DD-RSH-CAM supercell at one k-point, with the atoms held where r²SCAN+rVV10 left them after a search in PBEsol, and corrected for its size", "program": "VASP 6.6.1, with our DFT code for the band gap and the permittivities, and pydefect 0.10.1 for the correction", "known_error": "Seven anion vacancies' levels were 0.2 eV from measured ones on average."}, "notes": ["Charges from +3 to −1 were calculated, in a supercell of 54 atoms whose images lie 10.4 Å apart. There, at one mean-value k-point, away from Γ, VASP relaxed 13 defect structures with PBEsol, and then, with r²SCAN+rVV10, the best at each charge that the defect held. A relaxation stops, often at its first step in the second functional, once it is predicted to gain under 4 meV more in the first or 8 meV in the second, and that gain is counted. One that runs out of steps may have up to 50 meV left. The size correction (after Kumagai and Oba) uses a static permittivity taken as 19 to 21 by axis. In our DFT code's perturbation theory with r²SCAN a polar vibration is too near zero in frequency to fix the permittivity, and that vibration is taken as real and very soft.", "Each charge's spin was chosen at a k-point that splits degenerate levels, and in PBEsol unless another came close there, so a higher one may be the true one.", "In our tests on nine oxides of Zn, Cd or main-group metals, DD-RSH-CAM's gap was always wider than the measured one, by 0.7 eV on average. So this gap may be too wide, and levels may lie nearer one edge or both than is given.", "The remaining notes are on the crystal's structure and ground state.", "The gap in r²SCAN+rVV10 is typically 20 to 30% too narrow, by our tests."], "caution": "Some of these results are doubtful; see the notes after them.", "values": {"host_band_gap_eV": 2.19, "stable_charges": [3, 2, 1, 0], "further_charges_may_be_stable": true, "transition_levels": [{"charges": "+3/+2", "above_valence_band_eV": 0.28, "below_conduction_band_eV": 1.91}, {"charges": "+2/+1", "above_valence_band_eV": 1.11, "below_conduction_band_eV": 1.08}, {"charges": "+1/0", "above_valence_band_eV": 1.81, "below_conduction_band_eV": 0.38}]}, "structure": {"cell": {"a": 20.496, "b": 7.504, "c": 7.192}, "sites": [["Ba", "4b", 0.25, 0.1206, 0], ["Ba", "8c", 0.0138, 0.2443, 0.1445], ["Ba", "8c", 0.1409, 0.5624, 0.9267], ["P", "8c", 0.1085, 0.5199, 0.3866], ["O", "4a", 0, 0, 0.4008], ["O", "4b", 0.25, 0.0676, 0.3553]], "relaxed_in": "r²SCAN+rVV10", "starting_structure": "a calculated one from the Alexandria database"}, "ground_state": {"method": "r²SCAN+rVV10", "program": "our DFT code", "energy_above_hull_meV_per_atom": 20, "magnetic_order": "none"}, "notes_on_the_results": {"notes": ["VASP then ran DD-RSH-CAM on five of the defect's structures and on the perfect cell, with the atoms held. Those are the states that were stable in r²SCAN or might become so, and the hybrid hasn't tested any other charge. The valence-band top is the perfect cell's highest level, moved by r²SCAN's step from its k-point to the true top, and the gap of 2.2 eV is DD-RSH-CAM's by our DFT code. DD-RSH-CAM's share of exact exchange falls from 100% at short range to 16% at long range, which is the inverse of the crystal's electronic permittivity, and is half way between at 0.4 Å.", "A charge of −1 isn't counted, since its last carriers may belong to the host, and stay near the defect only in so small a cell. But it may be a real state of the defect.", "As the Fermi level rises through the gap, the defect's charge seems to go from +3 to +2, then +1, then 0, then −1. (+3/+2) lies 0.28 eV above the valence-band top and 1.91 eV below the conduction-band bottom. (+2/+1) lies 1.11 eV above the valence-band top and 1.08 eV below the conduction-band bottom. (+1/0) lies 1.81 eV above the valence-band top and 0.38 eV below the conduction-band bottom. (0/−1) isn't settled, and came out 2.01 eV above the valence-band top and 0.18 eV below the conduction-band bottom.", "Counting from the valence-band top, the study from r²SCAN+rVV10's energies, in HSE06's gap of 1.9 eV, has (+3/+2) at 0.09 eV; (+2/+1) at 0.95 eV; (+1/0) at 1.52 eV. That puts (+3/+2) 1.77 eV, (+2/+1) 0.91 eV and (+1/0) 0.34 eV below HSE06's conduction-band bottom. Not all of that study's levels are settled.", "At a charge of +3, its 7 nearest Ba (at first 3.19 to 3.54 Å away) move by up to 0.5 Å outwards and 0.1 Å inwards. At a charge of +2, with one unpaired electron and 49% of the atoms' spin on four Ba, its 7 nearest Ba (at first 3.19 to 3.54 Å away) move by up to 0.3 Å outwards and 0.1 Å inwards. At a charge of +1, its 7 nearest Ba (at first 3.19 to 3.54 Å away) move by up to 0.2 Å outwards and 0.1 Å inwards. At a charge of 0, with one unpaired electron and 64% of the atoms' spin on five Ba, its 7 nearest Ba (at first 3.19 to 3.54 Å away) move by up to 0.1 Å outwards and 0.1 Å inwards. At a charge of −1, with two unpaired electrons and 71% of the atoms' spin on eight Ba, its 7 nearest Ba (at first 3.19 to 3.54 Å away) move by up to 0.3 Å outwards and 0.2 Å inwards.", "That near the valence-band top, and at so high a charge, (+3/+2) may not lie in the gap at all, given the error of the correction for the cell's size."]}, "run_times": {"this_property": ["Our DFT code, r²SCAN DFPT permittivity and Born charges with their ground state (18 atoms, 48 k-points, further k-points of its own for the field's response): 54 s on 16 vCPUs (AMD EPYC).", "Our DFT code, RPA@r²SCAN dielectric matrix at one q-point with its ground state (18 atoms, 3 k-points, 2,307 empty bands, 100 eV screening cutoff): 7.6 min on 16 vCPUs (Intel Xeon).", "Our DFT code, DD-RSH-CAM single point (18 atoms, 32 k-points): 2.9 min on 32 vCPUs (Intel Xeon).", "Our DFT code, DD-RSH-CAM's screened stand-in single point with band energies (18 atoms, 32 k-points, bands at 1 k-point): 3.2 min on 32 vCPUs (Intel Xeon).", "Our DFT code, r²SCAN single point, 2 runs (18 atoms): 23 s (24 k-points) and 48 s (72 k-points) on 4 vCPUs (AMD EPYC).", "Our DFT code, r²SCAN single point with band energies, 3 runs (18 atoms, 24 k-points): from 12 s (bands at 27 k-points) to 18 s (bands at 46 k-points) on 16 vCPUs (AMD EPYC), summing to 43 s.", "Our DFT code, HSE06 single point with band energies (18 atoms, 32 k-points, bands at 1 k-point): 2.2 min on 32 vCPUs (Intel Xeon).", "Our DFT code, r²SCAN single point with band energies (18 atoms, 32 k-points, bands at 4 k-points): 41 s on 4 vCPUs (Intel Xeon).", "Our DFT code, r²SCAN DFPT Γ-point phonons, permittivity and Born charges with their ground state (18 atoms, 32 k-points, further k-points of its own for the field's response): 1.9 min on 16 vCPUs (Intel Xeon).", "Our DFT code, r²SCAN DFPT Γ-point phonons with their ground state (18 atoms, 120 k-points): 3.6 min on 16 vCPUs (Intel Xeon).", "pydefect, finite-size charge corrections, 18 runs: 2 to 4 s each on 4 vCPUs, summing to 51 s.", "Its runs, timed or not, include those on the perfect crystal, and the semilocal search for the defect's structures."]}}